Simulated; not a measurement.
{"formula": "Ca2SeS", "space_group": "R-3m", "property": "lattice thermal conductivity", "of": {"temperature_K": 300}, "method": {"name": "the phonons' Boltzmann equation with three-phonon, four-phonon and isotope scattering, and wave-like tunnelling between branches, on forces from r²SCAN", "program": "The DFT code, phono3py 4.13 and FourPhonon 1.3, with our own scripts for the force constants", "known_error": "In our test of r²SCAN near 300 K on 44 crystals that are bonded in three dimensions, it lay typically 13% above single crystals' measured values and 50% above polycrystals', and one in ten was off by a factor of 2."}, "notes": ["Se and S are ordered here on sites with like surroundings, over which a real sample may mix them at random. The conductivity is the ordered model's. Scattering by disorder is left out, so the disordered alloy's may be several times lower, above all where it mixes unlike masses.", "The conductivity is a mean over directions, for the perfect lattice as it is at 0 K, whether or not that survives to this temperature.", "The force constants were fitted to the forces in 108 randomly displaced supercells, with Born charges found by perturbation theory with r²SCAN.", "The strongest bonds set the cubic forces' share, which says little of a loosely held atom.", "The carriers' medians are weighted by the heat that each mode carries, and that of the free path needn't be the product of the other two. These medians follow whichever modes still carry the heat, so more scattering can raise them.", "Branches are counted from the lowest at each wavevector.", "The phonons' mesh has 3,249 wavevectors, and a listed mode's share of the heat is that of all its equivalent wavevectors together. The modes nearest Γ also stand for the longer waves that the mesh misses, so their shares, and those of the lowest frequencies, depend on the mesh.", "Tunnelling between branches is in the conductivity, and is left out of the shares of the heat and of the medians.", "The grains' walls are taken to scatter every phonon. The values by axis within one grain include tunnelling.", "Wavevectors q are in the reciprocal axes of the conventional cell.", "The remaining notes are on the crystal's structure and ground state.", "The gap in r²SCAN is typically 20 to 30% too narrow, by our tests."], "structure": {"cell": {"a": 4.11, "c": 20.158}, "sites": [["Ca", "6c", 0, 0, 0.2471], ["Se", "3a", 0, 0, 0], ["S", "3b", 0, 0, 0.5]], "relaxed_in": "r²SCAN", "starting_structure": "a calculated one from the Alexandria database"}, "values": {"conductivity_W_per_m_K": 9.9, "conductivity_by_axis_W_per_m_K": {"a": 10, "b": 10, "c": 9.7}, "isotopically_pure_conductivity_W_per_m_K": 11, "conductivity_in_100_nm_grains_W_per_m_K": 6.8, "conductivity_by_axis_within_one_100_nm_grain_W_per_m_K": {"a": 7.0, "b": 7.0, "c": 6.4}, "frequency_below_which_heat_is_carried_in_100_nm_grains_cm-1": {"50%": 104, "90%": 192}, "percent_of_heat_by_the_lowest_three_branches_in_100_nm_grains": 65, "lattice_thermal_diffusivity_mm2_per_s": 6.3, "isochoric_heat_capacity_MJ_per_m3_K": 1.58, "heat_carriers": {"median_free_path_nm": 27, "median_speed_km_per_s": 2.6, "median_lifetime_ps": 10, "percent_of_heat_capacity_that_carries_half_the_heat": 4.4}, "frequency_below_which_heat_is_carried_cm-1": {"50%": 87, "90%": 172}, "percent_of_heat_by_frequency_cm-1": {"0 to 25": 6, "25 to 50": 18, "50 to 75": 16, "75 to 100": 19, "100 to 125": 15, "125 to 150": 7, "150 to 175": 9, "175 to 200": 3, "200 to 225": 1, "over 225": 5}, "percent_of_heat_by_branch": {"1": 35, "2": 20, "3": 19, "4": 7, "5": 7, "6": 3, "7 to 12": 9}, "modes_that_carry_the_most_heat": [{"branch": 1, "at": "q = (1/19, 1/19, 0)", "equivalent_wavevectors": 6, "frequency_cm-1": 27, "speed_km_per_s": 3.1, "lifetime_ps": 260, "percent_of_heat": 2.6}, {"branch": 1, "at": "q = (0, 1/19, 1/3)", "equivalent_wavevectors": 6, "frequency_cm-1": 24, "speed_km_per_s": 3.2, "lifetime_ps": 150, "percent_of_heat": 2.0}, {"branch": 1, "at": "q = (1/19, 1/19, 2/3)", "equivalent_wavevectors": 12, "frequency_cm-1": 43, "speed_km_per_s": 2.9, "lifetime_ps": 110, "percent_of_heat": 1.7}, {"branch": 1, "at": "q = (1/19, 0, 1/3)", "equivalent_wavevectors": 6, "frequency_cm-1": 24, "speed_km_per_s": 3.1, "lifetime_ps": 130, "percent_of_heat": 1.6}, {"branch": 3, "at": "q = (0, 0, 1/3)", "equivalent_wavevectors": 2, "frequency_cm-1": 30, "speed_km_per_s": 5.5, "lifetime_ps": 93, "percent_of_heat": 1.6}, {"branch": 3, "at": "q = (1/19, 0, 0)", "equivalent_wavevectors": 6, "frequency_cm-1": 28, "speed_km_per_s": 5.7, "lifetime_ps": 36, "percent_of_heat": 1.6}, {"branch": 2, "at": "q = (1/19, 0, 1/3)", "equivalent_wavevectors": 6, "frequency_cm-1": 24, "speed_km_per_s": 3.3, "lifetime_ps": 89, "percent_of_heat": 1.3}, {"branch": 1, "at": "q = (2/19, 1/19, 1/3)", "equivalent_wavevectors": 12, "frequency_cm-1": 44, "speed_km_per_s": 2.9, "lifetime_ps": 67, "percent_of_heat": 1.0}], "heat_capacity_weighted_anharmonic_linewidth_percent_of_frequency": 0.84, "cubic_forces_at_classical_thermal_displacements_percent_of_harmonic": 17, "four_phonon_percent_of_heat_carrying_phonons_scattering": 11, "tunnelling_percent_of_conductivity": 1}, "ground_state": {"method": "r²SCAN", "program": "dft", "energy_above_hull_meV_per_atom": 7, "magnetic_order": "none"}, "notes_on_the_results": {"notes": ["The conductivity would be 18% higher without four-phonon scattering, and 2% lower in the relaxation-time approximation.", "Our own correction for the longest sound waves, which phono3py's mesh samples poorly, gives 5% of the conductivity.", "By the fitted force constants, the lowest optical mode at Γ is 149 cm⁻¹, moving the atoms mostly perpendicular to c, with 56% of its kinetic energy on Se, 27% on S and 17% on Ca; and the lowest mode of the waves that double the cell, at q = (0, 0, 3/2), is 78 cm⁻¹, moving the atoms mostly perpendicular to c, with 70% of its kinetic energy on Se and 30% on Ca. A mode can be low because its atoms are heavy, so these shares needn't show which atom is held most loosely.", "A separate calculation of its harmonic spectrum, by frozen waves, found no imaginary mode at its own wavevectors."]}, "run_times": {"this_property": ["Drawing of randomly displaced supercells: 1 s on 4 vCPUs (Intel Xeon).", "r²SCAN single point, 16 runs: from 8 s (32 atoms, 12 k-points) to 19 s (32 atoms, 24 k-points) on 16 vCPUs (AMD EPYC), summing to 3.2 min.", "r²SCAN single point, 96 runs: from 7 s (16 atoms, 2×2×2 k-mesh) to 24 s (28 atoms, 12 k-points) on 4 vCPUs (AMD EPYC), summing to 26 min.", "r²SCAN DFPT permittivity and Born charges with their ground state (4 atoms, 108 k-points, further k-points of its own for the field's response): 16 s on 4 vCPUs (AMD EPYC).", "phono3py and FourPhonon, phonon Boltzmann transport with three-phonon scattering and randomly sampled four-phonon processes, after a fit of force constants to given forces (4 atoms, 3,249 three-phonon q-points): 2.8 min on 16 vCPUs (Intel Xeon).", "Together these used 3.4 vCPU-hours."]}}